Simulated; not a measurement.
{"formula": "Ru2CrGe", "space_group": "P4/mmm", "property": "optical response and colour of a metal", "method": {"name": "r²SCAN", "program": "dft", "known_error": "In our tests on 21 metals, its reflectance near 633 nm missed the measured one by 4 percentage points in the median, but by 19 to 28 in copper, TiN and AuAl₂, and in an earlier test by 38 in VN."}, "notes": ["The spectrum is that of independent particles, without local fields or spin–orbit coupling. The free electrons' damping isn't calculated, but taken as 0.1 eV. The transitions between bands are smeared by 0.1 eV, and their lifetimes, which would smooth peaks and dips, are left out.", "A reflectance is a flat surface's at normal incidence, and the colour is that of its mirror reflection in daylight. They and ε are means over polarisations. The film is free-standing and has that mean ε, and the sunlight is AM1.5G. The sphere is far smaller than the wavelength, and a value for a range is a mean over photon energy. The dip is the lowest clear local minimum from 390 to 750 nm, and its place is only rough.", "These are the figures of the magnetic order that is given, and can change much with that order. The plasma energy and colour can be far off if the moments are false.", "The lowest plasmon is taken as the first energy at which ε₁ rises through zero with an ε₂ under 2, or under 5 if that zero is sharp. The strongest peak of energy loss can lie far higher. Over 8 eV ε₁ often grazes zero, so the plasmon can be many eV wide, and another zero could have counted. Its energy hasn't been tested against measurement.", "The remaining notes are on the crystal's structure and ground state.", "r²SCAN puts the magnetic metals Cr, Fe and Co too low in energy beside many of their compounds, so one that has been made can seem unstable, most of all where that element is among its competing phases.", "r²SCAN can give a metal moments that are too large, or that the real one lacks, and can choose the wrong order."], "values": {"unscreened_plasma_energy_of_free_electrons_eV": 2.26, "least_unscreened_plasma_energy_over_polarisations_eV": 1.78, "polarisation_of_plasmon_and_onset": "across c", "lowest_plasmon_eV": 19.64, "interband_onset_eV": null, "reflectance_percent": {"450 nm": 52, "550 nm": 54, "633 nm": 58, "650 nm": 59}, "permittivity_at_633_nm": {"ε1": 6.5, "ε2": 30}, "dip_in_reflectance": {"wavelength_nm": 410, "reflectance_percent": 51}, "interband_ε2": {"0.5 eV": 18, "0.75 eV": 28, "1 eV": 29, "1.25 eV": 37, "1.5 eV": 38, "2 eV": 29, "3 eV": 21, "5 eV": 12}, "colour_CIELAB": {"L*": 79, "a*": 2, "b*": 3, "C*": 3}, "sunlight_absorbed_by_an_opaque_piece_percent": 44, "daylight_through_a_10_nm_film_percent": 17, "width_of_hyperbolic_range_eV": 0.0, "absorption_of_a_small_sphere_in_water_um2_per_um3": {"400 to 700 nm": 9.3, "700 to 1350 nm": 2.5}, "mean_interband_ε2_from_800_to_2500_nm": 31}, "structure": {"cell": {"a": 4.223, "c": 3.004}, "sites": [["Ru", "2e", 0, 0.5, 0.5], ["Cr", "1a", 0, 0, 0], ["Ge", "1c", 0.5, 0.5, 0]], "relaxed_in": "r²SCAN", "starting_structure": "a calculated one from the Open Quantum Materials Database"}, "ground_state": {"method": "r²SCAN", "program": "dft", "energy_above_hull_meV_per_atom": 105, "magnetic_order": "antiferromagnetic"}, "notes_on_the_results": {"notes": ["The free electrons' plasma energy is 2.26 eV (2.5 across c and 1.8 along c). The plasmon is given for light polarised across c, where the crystal conducts best. That polarisation's ε₁ first rises through zero at 0.33 eV, but with an ε₂ of 20 that is too damped to count as a plasmon. The lowest zero that is sharp, or has little loss, is the plasmon at 19.64 eV.", "Up to 8 eV, the mean ε₂ of the transitions between bands has a local peak of 38 at 1.4 eV. For light polarised across c, the ε₂ of the transitions between bands is already over 1 at 0.3 eV, the lowest energy that is looked at, so no onset is given. A clear window, in which it stays under 1 just above the plasmon, is looked for only where the plasmon lies under 5 eV.", "At 633 nm, by axis, ε is 12 + 30i across c and −5.5 + 30i along c. Depending on the polarisation, it reflects 56% across c and 63% along c, a contrast of 7 points.", "The absorption of a small sphere of it in water has no strong, clear peak between 0.5 and 5 eV, but rises to 45 μm² per μm³ by 5 eV. The sphere's plasmon needs ε₁ near −3.5 and a small ε₂.", "From 3.34 eV to 3.66 eV, ε₁ is negative for one polarisation and positive for another, and that is the widest of several such stretches. But to count as hyperbolic it has to be larger in size than ε₂ in both, and no such range is 0.05 eV wide. Within that stretch it comes nearest at 3.49 eV, where ε is 2.0 + 24i across c and −1.5 + 20i along c.", "The remaining notes are on the crystal's structure and ground state.", "The crystal lies 105 meV per atom above another structure of this formula, one from the Materials Project in space group Fm-3m."]}, "run_times": {"this_property": ["r²SCAN single point with independent-particle optics (8 atoms, 864 k-points, 125 bands, k·p interpolation between the k-points, spin-polarised): 7.0 min on 4 vCPUs (Intel Xeon)."]}}